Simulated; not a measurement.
{"formula": "ScSnTe3", "space_group": "P2_1/m", "property": "Mössbauer parameters", "of": {"nucleus": "119Sn"}, "method": {"name": "r²SCAN+rVV10", "program": "dft", "known_error": "In our tests its isomer shifts missed 27 measured ones by 0.12 mm/s on average, and its splittings were typically a quarter off, and too large for tin(II)."}, "notes": ["The parameters are for atoms at rest. Velocities are for the γ ray of 23.87 keV. The splitting has the sign of eQVzz, for the excited level's tabulated quadrupole moment Q of −132 mb (Stone, IAEA, INDC(NDS)-0833, 2021).", "The isomer shift is against CaSnO₃ or SnO₂, from the density at the nucleus by a straight line that is fitted to the measured shifts of 27 sites. How well it ranks similar crystals hasn't been tested.", "Spin–orbit coupling is left out, which can move the gradients at and beside Sn and Te. In our tests it moved some heavy elements' by next to nothing, and Bi's in Bi₂Se₃ by over half."], "values": {"sites": {"Sn": {"isomer_shift_mm_per_s": 2.72, "quadrupole_splitting_mm_per_s": -0.32, "Vzz_1e21_V_per_m2": 3.86, "asymmetry": 0.06, "Vzz_axis": "at 54° to its shortest bond (to Te)"}}}, "structure": {"cell": {"a": 7.439, "b": 4.144, "c": 10.272, "beta": 90.45}, "sites": [["Sc", "2e", 0.0728, 0.25, 0.3272], ["Sn", "2e", 0.4257, 0.25, 0.705], ["Te", "2e", 0.0805, 0.25, 0.8332], ["Te", "2e", 0.3828, 0.25, 0.1545], ["Te", "2e", 0.7593, 0.25, 0.5022]], "relaxed_in": "r²SCAN+rVV10", "starting_structure": "a calculated one from the Alexandria database"}, "ground_state": {"method": "r²SCAN+rVV10", "program": "dft", "energy_above_hull_meV_per_atom": 49, "magnetic_order": "none"}, "notes_on_the_results": {"notes": ["By Löwdin's projections, Sn's valence shell holds 1.66 s and 2.10 p electrons, of which the p orbital along the axis of Vzz holds 0.69 electrons, and the two across it 0.70 each on average. These counts move charge from anions to cations, so they compare only between sites with like neighbours, and to about 0.03 electron. In our tests an imbalance of under 0.2 electron followed the gradient poorly. In a few test crystals an s electron was worth about +3.6 mm/s of shift, and a p electron −0.4."]}, "run_times": {"this_property": ["r²SCAN+rVV10 single point with electric field gradients, 2 runs (10 atoms): 29 s (600 k-points) and 43 s (1,260 k-points) on 16 vCPUs (AMD EPYC).", "r²SCAN+rVV10 single point (10 atoms, 270 k-points): 21 s on 16 vCPUs (AMD EPYC).", "Together these used 25 vCPU-minutes."]}}